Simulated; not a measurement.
{"formula": "LiGaTe2", "space_group": "I-42d", "property": "relaxed structure and ground state", "method": {"name": "revPBE+D3", "program": "dft", "in_general": "The crystal is relaxed with density functional theory in a plane-wave PAW code, using revPBE+D3, with spin. That is revPBE, a GGA functional, with the D3(BJ) correction for dispersion forces. DFT starts from a learned potential's guess (PET-MAD or PET-OMat) where that lies near the starting structure, and from the starting structure too where the guess goes far. A few collinear magnetic orders are tried wherever a moment survives, and the relaxation keeps the starting symmetry unless such an order lowers it. All this is at 0 K, for perfectly ordered crystals, without zero-point energy, spin–orbit coupling or a Hubbard U.", "caveats": ["Spin–orbit coupling, which is left out, may narrow this gap. In our tests on 257 tellurides, pooled over methods from PBE and r²SCAN to hybrids and G₀W₀, it took 0.2 eV off the gap in the median, and up to 0.6."]}, "values": {"volume_Å3_per_atom": 28.29, "density_g_per_cm3": 4.87, "formation_energy_eV_per_atom": -0.562, "band_gap_eV": 1.67, "least_direct_gap_eV": 1.93, "magnetic_order": "none"}, "structure": {"cell": {"a": 6.21, "c": 11.737}, "sites": [["Li", "4a", 0, 0, 0], ["Ga", "4b", 0, 0, 0.5], ["Te", "8d", 0.2549, 0.25, 0.125]], "relaxed_in": "revPBE+D3", "starting_structure": "a calculated one from the Materials Project", "before_relaxation": {"space_group": "I-42d", "cell": {"a": 6.357, "c": 11.859}, "sites": [["Li", "4a", 0, 0, 0], ["Ga", "4b", 0, 0, 0.5], ["Te", "8d", 0.2661, 0.25, 0.125]]}}, "notes_on_the_results": {"notes": ["Relaxed LiGaTe₂: space group I-42d, 8 atoms in the primitive cell, 28.29 Å³ per atom, 4.87 g/cm³", "Neighbours: Li has 4 Te at 2.66 Å [LiTe₄ tetrahedron]. Ga has 4 Te at 2.62 Å [GaTe₄ tetrahedron]. Te has 2 Ga at 2.62 Å and 2 Li at 2.66 Å.", "Formation energy: −0.562 eV per atom, from bcc Li (space group Im-3m), α-Ga (space group Cmce) and trigonal Te (space group P3_121).", "Magnetism: no moments survive from a start with parallel spins.", "Band gap (revPBE+D3): 1.67 eV, indirect, from Γ to the zone-boundary point k = (0, 0, 1). The least direct gap is 1.93 eV, at Γ. Spin–orbit coupling, which is left out, may narrow this gap. In our tests on 257 tellurides, pooled over methods from PBE and r²SCAN to hybrids and G₀W₀, it took 0.2 eV off the gap in the median, and up to 0.6. Here k is in the reciprocal axes of the conventional cell."]}, "run_times": {"this_calculation": ["revPBE+D3 single point, 2 runs (8 atoms): 7 s (36 k-points, spin-polarised) and 7 s (200 k-points) on 4 vCPUs (AMD EPYC).", "revPBE+D3 relaxation (8 atoms, 36 k-points, 7 steps): 8 s on 4 vCPUs (AMD EPYC).", "revPBE+D3 single point with band energies, 2 runs (8 atoms, 36 k-points): 8 s (bands at 49 k-points) and 9 s (bands at 23 k-points) on 4 vCPUs (AMD EPYC).", "s-dftd3, D3 dispersion energies at several volumes (8 atoms): 1 s on 4 vCPUs (Intel Xeon).", "Together these used 2.7 vCPU-minutes."]}}